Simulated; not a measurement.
{"material": "CuAu(101) on N-ended Ta₂N(0001) (ε-Fe₂N structure)", "family": "metal films on conducting carbides and nitrides", "design": {"metal": "CuAu(101)", "substrate": "Ta2N(0001):N"}, "interface": "CuAu(101) on N-ended Ta₂N(0001) (ε-Fe₂N structure)", "metal_structure": "L1₀", "model": "A clean film on a clean face, at 0 K. It is strained to a common cell with at least six of its atoms to a layer, and never to a smaller one or a multiple of that, even where the two lattices match, so it usually meets the face at many different sites. The work of adhesion is the work to part them, or twice the metal's surface energy if that is less. The contact angle follows from it by the Young–Dupré equation.", "method": "r²SCAN+rVV10 with PAW at 450 eV, in the DFT code. The learned potential PET-MAD searched for the face's reconstruction and the film's placing, and DFT relaxed the lowest that it found, with the ceramic's lower half held and the film's outer layers rigid. There is no dipole correction. Each material's crystal and surface energy, and an insulator's band edges, were calculated once beforehand, and aren't among this design's timed runs.", "check_against_measurements": {"summary": "The work of adhesion was compared with published wetting, mostly read at second hand (Samsonov 1980, Xiao 1996, Nicholas 1998, Frage 2002, and others). Nearly all is of liquid drops, whose works were divided by 0.78, the median ratio of the liquids' measured tensions to the calculated surface energies. Only six pairs on these crystals were scored, too few for a verdict. Changes between Ag, Cu, Co and Ni on TiN were 0.89 J/m² off, against 1.68 for predicting none. The one change of substrate was 2.7 J/m² off, against a single doubtful angle for Co on ZrN, so the least change is supported only for a change of metal. On TiN and TiC, Ag, Cu, Co and Sn came out 0.5 to 1.2 J/m² too high. Pairs that reacted in the laboratory or were disputed were left out, though some are allowed here, such as Co on TiC. The angle was not scored, and the height is unchecked. Those six are all on the rock salt structure. Two that were found later, Cu on Mo₂C and Ag on Ti₂SnC, were missed by 0.1 and 0.2 J/m². The second was calculated to wet fully, so its value is just twice silver's surface energy. The other structures are unchecked, as are films of Sb, Bi and compounds.", "properties": {"work of adhesion": {"bar": "missed, with an error in a change of 1.30 J/m² where at most 0.45 was allowed, on 4 independent changes where 8 were needed", "least_change_taken_as_resolved": "1.5 J/m²"}}}, "warnings": ["This face's ending names its highest atoms, or an ionic crystal's highest cation, which needn't make up its whole outer plane.", "The film is perfectly ordered, and none of its elements is let gather at a face. Its contact angle is only formal."], "work_of_adhesion_J_per_m2": 1.74, "work_to_part_J_per_m2": 1.74, "work_to_part_before_sides_relax_J_per_m2": 2.06, "work_to_part_by_PET_MAD_J_per_m2": 1.42, "given_back_as_sides_relax_J_per_m2": {"film": 0.19, "ceramic": 0.13}, "contact_angle_degrees": 76, "metal_surface_energy_J_per_m2": 1.41, "ceramic_surface_energy_mean_of_both_faces_J_per_m2": 3.24, "first_layer_above_highest_ceramic_atom_angstrom": 1.73, "first_layer_to_nearest_ceramic_atom": {"Au–Ta": {"least_angstrom": 2.87, "mean_angstrom": 3.07, "film_atoms": 9, "film_atoms_near_the_least": 7, "near_means_within_angstrom": 0.35}, "Au–N": {"least_angstrom": 2.3, "mean_angstrom": 2.79, "film_atoms": 9, "film_atoms_near_the_least": 4, "near_means_within_angstrom": 0.35}, "Cu–Ta": {"least_angstrom": 2.82, "mean_angstrom": 3.01, "film_atoms": 9, "film_atoms_near_the_least": 8, "near_means_within_angstrom": 0.35}, "Cu–N": {"least_angstrom": 1.93, "mean_angstrom": 2.01, "film_atoms": 9, "film_atoms_near_the_least": 9, "near_means_within_angstrom": 0.35}}, "in_the_top_angstrom_of_a_cell_of_the_bare_face": "2 N and 3 Ta", "area_angstrom2": 120.7, "film_principal_strains": [0.0541, -0.0145], "angle_as_laid_between_film_shortest_in_plane_bond_and_face_shortest_repeat_degrees": 0.0, "k_mesh": [5, 1, 1], "crystals": ["Ta₂N is indexed in P-31m, with a = 5.279 Å, c = 4.921 Å, as DFT relaxed it. It started from the Materials Project's entry mp-1079438, which PET-MAD relaxed first.", "CuAu is indexed in P4/mmm, with a = 2.845 Å, c = 3.533 Å, as DFT relaxed it. It started from the Crystallography Open Database's entry 9004223, which PET-MAD relaxed first."], "structure_relaxed_by_PET_MAD": {"cell_angstrom": [[5.279, 0.0, 0.0], [2.639, 22.858, 0.0], [0.0, 0.0, 27.721]], "elements": ["Ta", "Ta", "Ta", "Ta", "Ta", "Ta", "Ta", "Ta", "Ta", "Ta", "Ta", "Ta", "Ta", "Ta", "Ta", "N", "N", "N", "N", "N", "Ta", "Ta", "Ta", "Ta", "Ta", "Ta", "Ta", "Ta", "Ta", "Ta", "Ta", "Ta", "Ta", "Ta", "Ta", "N", "N", "N", "N", "N", "N", "N", "N", "N", "N", "Ta", "Ta", "Ta", "Ta", "Ta", "Ta", "Ta", "Ta", "Ta", "Ta", "Ta", "Ta", "Ta", "Ta", "Ta", "N", "N", "N", "N", "N", "Ta", "Ta", "Ta", "Ta", "Ta", "Ta", "Ta", "Ta", "Ta", "Ta", "Ta", "Ta", "Ta", "Ta", "Ta", "N", "N", "N", "N", "N", "N", "N", "N", "N", "N", "Cu", "Cu", "Cu", "Cu", "Cu", "Cu", "Cu", "Cu", "Cu", "Au", "Au", "Au", "Au", "Au", "Au", "Au", "Au", "Au", "Cu", "Cu", "Cu", "Cu", "Cu", "Cu", "Cu", "Cu", "Cu", "Au", "Au", "Au", "Au", "Au", "Au", "Au", "Au", "Au", "Cu", "Cu", "Cu", "Cu", "Cu", "Cu", "Cu", "Cu", "Cu", "Au", "Au", "Au", "Au", "Au", "Au", "Au", "Au", "Au", "Cu", "Cu", "Cu", "Cu", "Cu", "Cu", "Cu", "Cu", "Cu", "Au", "Au", "Au", "Au", "Au", "Au", "Au", "Au", "Au"], "positions_angstrom": [[1.722, 2.978, 5.5], [4.362, 7.549, 5.5], [1.722, 12.121, 5.5], [4.362, 16.693, 5.5], [7.001, 21.264, 5.5], [4.36, 1.595, 5.501], [1.721, 6.167, 5.501], [4.36, 10.738, 5.501], [7.0, 15.31, 5.501], [4.36, 19.882, 5.501], [4.482, 22.858, 5.504], [4.483, 4.571, 5.504], [1.843, 9.143, 5.504], [4.482, 13.714, 5.504], [7.122, 18.286, 5.504], [0.001, 0.0, 6.625], [2.64, 4.572, 6.625], [5.28, 9.144, 6.625], [2.64, 13.715, 6.625], [5.28, 18.287, 6.625], [0.874, 1.514, 7.87], [3.513, 6.085, 7.87], [6.152, 10.657, 7.87], [3.513, 15.229, 7.87], [6.152, 19.8, 7.87], [3.513, 3.058, 7.87], [6.152, 7.63, 7.87], [3.513, 12.202, 7.87], [6.152, 16.774, 7.87], [3.513, 21.345, 7.87], [3.531, 0.0, 7.868], [0.892, 4.572, 7.868], [3.531, 9.143, 7.868], [6.171, 13.715, 7.868], [3.531, 18.287, 7.868], [2.639, 1.524, 9.115], [5.279, 6.096, 9.115], [2.639, 10.667, 9.115], [5.279, 15.239, 9.115], [2.639, 19.811, 9.115], [5.279, 3.048, 9.115], [2.64, 7.62, 9.115], [5.279, 12.191, 9.115], [2.639, 16.763, 9.115], [5.279, 21.335, 9.115], [1.762, 3.039, 10.383], [4.404, 7.61, 10.379], [1.758, 12.183, 10.377], [4.39, 16.756, 10.373], [7.029, 21.327, 10.379], [4.396, 1.532, 10.372], [1.761, 6.102, 10.38], [4.396, 10.677, 10.384], [1.748, 15.248, 10.38], [4.388, 19.82, 10.372], [1.766, 0.001, 10.376], [4.415, 4.569, 10.382], [1.772, 9.138, 10.38], [4.402, 13.711, 10.376], [7.04, 18.29, 10.376], [-0.001, 0.0, 11.559], [2.651, 4.565, 11.568], [5.288, 9.139, 11.567], [2.637, 13.71, 11.566], [5.271, 18.284, 11.561], [0.868, 1.535, 12.79], [3.527, 6.098, 12.8], [6.165, 10.677, 12.799], [3.502, 15.262, 12.783], [6.117, 19.836, 12.788], [3.536, 3.043, 12.834], [0.891, 7.616, 12.827], [3.522, 12.173, 12.807], [6.154, 16.743, 12.785], [3.511, 21.319, 12.805], [3.507, 0.034, 12.796], [0.884, 4.581, 12.804], [3.518, 9.14, 12.799], [6.143, 13.721, 12.805], [3.49, 18.319, 12.792], [2.608, 1.533, 13.861], [5.279, 6.095, 13.861], [2.634, 10.656, 13.849], [5.236, 15.239, 13.809], [2.562, 19.815, 13.833], [5.314, 3.058, 13.874], [2.665, 7.619, 13.848], [5.285, 12.193, 13.811], [2.633, 16.802, 13.801], [5.27, 21.379, 13.802], [5.186, 4.309, 15.558], [9.103, 24.964, 15.553], [8.79, 7.091, 15.578], [5.944, 12.173, 15.619], [7.736, 9.476, 15.577], [10.205, 14.783, 15.666], [7.011, 19.856, 15.645], [8.43, 17.02, 15.639], [10.635, 22.02, 15.624], [6.13, 6.818, 15.908], [7.865, 4.54, 15.237], [5.129, 9.374, 15.267], [7.568, 14.373, 15.382], [8.603, 11.92, 15.887], [5.811, 17.308, 15.64], [8.004, 22.547, 15.265], [9.572, 19.537, 15.763], [6.366, 24.7, 15.915], [6.747, 5.36, 17.848], [10.716, 25.982, 17.843], [5.158, 8.157, 17.826], [7.558, 13.202, 17.841], [9.123, 10.429, 17.84], [6.215, 15.667, 17.74], [8.455, 20.888, 17.728], [10.014, 18.157, 17.882], [7.03, 23.171, 17.829], [4.074, 5.521, 17.712], [8.092, 25.789, 17.835], [7.804, 8.02, 17.818], [4.947, 13.138, 17.829], [6.444, 10.589, 17.724], [8.815, 15.639, 17.803], [5.827, 20.724, 17.85], [7.385, 18.231, 17.814], [9.639, 23.311, 17.728], [4.442, 4.027, 20.005], [8.548, 24.346, 20.005], [8.255, 6.567, 20.005], [5.322, 11.647, 20.005], [6.788, 9.107, 20.005], [9.135, 14.187, 20.005], [6.202, 19.266, 20.005], [7.668, 16.726, 20.005], [10.014, 21.806, 20.005], [5.615, 6.567, 20.005], [7.082, 4.027, 20.005], [9.428, 9.107, 20.005], [6.495, 14.187, 20.005], [7.962, 11.647, 20.005], [10.308, 16.726, 20.005], [7.375, 21.806, 20.005], [8.841, 19.266, 20.005], [11.188, 24.346, 20.005], [5.942, 5.027, 22.221], [10.048, 25.345, 22.221], [4.476, 7.566, 22.221], [6.822, 12.646, 22.221], [8.288, 10.106, 22.221], [5.356, 15.186, 22.221], [7.702, 20.266, 22.221], [9.168, 17.726, 22.221], [6.236, 22.805, 22.221], [8.582, 5.027, 22.221], [7.409, 25.345, 22.221], [7.115, 7.566, 22.221], [9.462, 12.646, 22.221], [5.649, 10.106, 22.221], [7.995, 15.186, 22.221], [10.341, 20.266, 22.221], [6.529, 17.726, 22.221], [8.875, 22.806, 22.221]]}, "structure_relaxed_by_DFT": {"cell_angstrom": [[5.279, 0.0, 0.0], [2.639, 22.858, 0.0], [0.0, 0.0, 27.721]], "elements": ["Ta", "Ta", "Ta", "Ta", "Ta", "Ta", "Ta", "Ta", "Ta", "Ta", "Ta", "Ta", "Ta", "Ta", "Ta", "N", "N", "N", "N", "N", "Ta", "Ta", "Ta", "Ta", "Ta", "Ta", "Ta", "Ta", "Ta", "Ta", "Ta", "Ta", "Ta", "Ta", "Ta", "N", "N", "N", "N", "N", "N", "N", "N", "N", "N", "Ta", "Ta", "Ta", "Ta", "Ta", "Ta", "Ta", "Ta", "Ta", "Ta", "Ta", "Ta", "Ta", "Ta", "Ta", "N", "N", "N", "N", "N", "Ta", "Ta", "Ta", "Ta", "Ta", "Ta", "Ta", "Ta", "Ta", "Ta", "Ta", "Ta", "Ta", "Ta", "Ta", "N", "N", "N", "N", "N", "N", "N", "N", "N", "N", "Cu", "Cu", "Cu", "Cu", "Cu", "Cu", "Cu", "Cu", "Cu", "Au", "Au", "Au", "Au", "Au", "Au", "Au", "Au", "Au", "Cu", "Cu", "Cu", "Cu", "Cu", "Cu", "Cu", "Cu", "Cu", "Au", "Au", "Au", "Au", "Au", "Au", "Au", "Au", "Au", "Cu", "Cu", "Cu", "Cu", "Cu", "Cu", "Cu", "Cu", "Cu", "Au", "Au", "Au", "Au", "Au", "Au", "Au", "Au", "Au", "Cu", "Cu", "Cu", "Cu", "Cu", "Cu", "Cu", "Cu", "Cu", "Au", "Au", "Au", "Au", "Au", "Au", "Au", "Au", "Au"], "positions_angstrom": [[1.722, 2.978, 5.5], [4.362, 7.549, 5.5], [1.722, 12.121, 5.5], [4.362, 16.693, 5.5], [7.001, 21.264, 5.5], [4.36, 1.595, 5.501], [1.721, 6.167, 5.501], [4.36, 10.738, 5.501], [7.0, 15.31, 5.501], [4.36, 19.882, 5.501], [4.482, 22.858, 5.504], [4.483, 4.571, 5.504], [1.843, 9.143, 5.504], [4.482, 13.714, 5.504], [7.122, 18.286, 5.504], [0.001, 0.0, 6.625], [2.64, 4.572, 6.625], [5.28, 9.144, 6.625], [2.64, 13.715, 6.625], [5.28, 18.287, 6.625], [0.874, 1.514, 7.87], [3.513, 6.085, 7.87], [6.152, 10.657, 7.87], [3.513, 15.229, 7.87], [6.152, 19.8, 7.87], [3.513, 3.058, 7.87], [6.152, 7.63, 7.87], [3.513, 12.202, 7.87], [6.152, 16.774, 7.87], [3.513, 21.345, 7.87], [3.531, 0.0, 7.868], [0.892, 4.572, 7.868], [3.531, 9.143, 7.868], [6.171, 13.715, 7.868], [3.531, 18.287, 7.868], [2.639, 1.524, 9.115], [5.279, 6.096, 9.115], [2.639, 10.667, 9.115], [5.279, 15.239, 9.115], [2.639, 19.811, 9.115], [5.279, 3.048, 9.115], [2.64, 7.62, 9.115], [5.279, 12.191, 9.115], [2.639, 16.763, 9.115], [5.279, 21.335, 9.115], [1.764, 3.039, 10.384], [4.399, 7.615, 10.375], [1.752, 12.191, 10.371], [4.388, 16.762, 10.364], [7.033, 21.33, 10.376], [4.392, 1.53, 10.367], [1.76, 6.103, 10.376], [4.395, 10.678, 10.379], [1.75, 15.246, 10.371], [4.388, 19.817, 10.358], [1.764, -0.006, 10.372], [4.412, 4.566, 10.377], [1.769, 9.146, 10.371], [4.403, 13.719, 10.371], [7.039, 18.289, 10.362], [-0.003, -0.001, 11.553], [2.653, 4.566, 11.561], [5.286, 9.145, 11.556], [2.634, 13.716, 11.554], [5.27, 18.289, 11.535], [0.886, 1.543, 12.769], [3.543, 6.106, 12.795], [6.174, 10.683, 12.807], [3.517, 15.267, 12.788], [6.135, 19.839, 12.764], [3.55, 3.045, 12.849], [0.906, 7.614, 12.804], [3.524, 12.171, 12.788], [6.158, 16.745, 12.77], [3.521, 21.317, 12.816], [3.504, 0.033, 12.804], [0.88, 4.583, 12.803], [3.514, 9.142, 12.805], [6.138, 13.716, 12.813], [3.486, 18.312, 12.782], [2.608, 1.543, 13.81], [5.292, 6.113, 13.786], [2.641, 10.664, 13.805], [5.244, 15.254, 13.779], [2.56, 19.812, 13.795], [5.342, 3.048, 13.849], [2.673, 7.61, 13.801], [5.277, 12.197, 13.782], [2.63, 16.804, 13.759], [5.291, 21.369, 13.777], [5.142, 4.268, 15.517], [9.1, 24.96, 15.512], [8.738, 7.158, 15.549], [6.026, 12.126, 15.57], [7.729, 9.583, 15.533], [10.217, 14.756, 15.636], [7.077, 19.859, 15.619], [8.468, 17.034, 15.593], [10.634, 22.028, 15.602], [6.084, 6.78, 15.837], [7.837, 4.546, 15.267], [5.115, 9.391, 15.302], [7.558, 14.423, 15.434], [8.69, 11.988, 15.859], [5.855, 17.273, 15.675], [8.01, 22.528, 15.29], [9.646, 19.517, 15.706], [6.358, 24.684, 15.86], [6.781, 5.401, 17.809], [10.743, 26.03, 17.77], [5.173, 8.172, 17.767], [7.642, 13.236, 17.828], [9.161, 10.437, 17.777], [6.273, 15.659, 17.721], [8.496, 20.91, 17.644], [10.07, 18.209, 17.87], [7.078, 23.198, 17.794], [4.104, 5.557, 17.65], [8.109, 25.807, 17.787], [7.798, 8.043, 17.765], [5.027, 13.152, 17.78], [6.486, 10.619, 17.679], [8.873, 15.672, 17.748], [5.858, 20.747, 17.797], [7.445, 18.251, 17.757], [9.687, 23.348, 17.679], [4.433, 4.022, 19.93], [8.538, 24.34, 19.93], [8.245, 6.562, 19.93], [5.312, 11.641, 19.93], [6.779, 9.101, 19.93], [9.125, 14.181, 19.93], [6.192, 19.261, 19.93], [7.659, 16.721, 19.93], [10.005, 21.801, 19.93], [5.606, 6.562, 19.93], [7.072, 4.022, 19.93], [9.418, 9.101, 19.93], [6.486, 14.181, 19.93], [7.952, 11.641, 19.93], [10.298, 16.721, 19.93], [7.365, 21.801, 19.93], [8.832, 19.261, 19.93], [11.178, 24.34, 19.93], [5.933, 5.021, 22.146], [10.038, 25.34, 22.146], [4.466, 7.561, 22.146], [6.812, 12.64, 22.146], [8.279, 10.101, 22.146], [5.346, 15.18, 22.146], [7.692, 20.26, 22.146], [9.159, 17.72, 22.146], [6.226, 22.8, 22.146], [8.572, 5.021, 22.146], [7.399, 25.34, 22.146], [7.106, 7.561, 22.146], [9.452, 12.64, 22.146], [5.639, 10.101, 22.146], [7.986, 15.18, 22.146], [10.332, 20.26, 22.146], [6.519, 17.72, 22.146], [8.865, 22.8, 22.146]]}, "run_times": ["search of a film's placings with PET-MAD (162 atoms): 138 s on 16 vCPUs (AMD EPYC).", "r²SCAN+rVV10 relaxation of a slab, 5 runs (72 to 162 atoms): 91 to 815 s each on 16 vCPUs (AMD EPYC, Intel Xeon)."]}